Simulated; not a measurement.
{"formula": "FrCuZrS3", "space_group": "Cmcm", "property": "band gap", "method": {"name": "HSE06, without phonons or spin–orbit coupling, but for the values that name the coupling", "program": "dft", "known_error": "In our tests on nine compounds of Cu with an early transition metal, HSE06 was usually too wide, by 0.3 eV on average, and in two such oxides of Ag it was within 0.25."}, "notes": ["The change that spin–orbit coupling makes to the gap is from HSE06 made self-consistent with it.", "The remaining notes are on the crystal's structure and ground state.", "Nearly all the compounds of Fr from which the hull is built are copies of like elements' compounds, so a missing competing phase is likelier than usual."], "values": {"band_gap_eV": 1.52, "gap_type": "direct", "valence_top_at": "Γ", "conduction_bottom_at": "Γ", "least_direct_gap_eV": 1.52, "band_gap_with_spin_orbit_eV": 1.52, "least_direct_gap_with_spin_orbit_eV": 1.52}, "structure": {"cell": {"a": 3.804, "b": 15.845, "c": 9.867}, "sites": [["Fr", "4c", 0, 0.2582, 0.25], ["Cu", "4c", 0, 0.533, 0.25], ["Zr", "4a", 0, 0, 0], ["S", "4c", 0, 0.9473, 0.25], ["S", "8f", 0, 0.3927, 0.552]], "relaxed_in": "r²SCAN", "starting_structure": "a guess, made by putting other elements into another crystal's structure, with its cell estimated from like compounds, by learned potentials and a fit to DFT's volumes"}, "ground_state": {"method": "r²SCAN", "program": "dft", "energy_above_hull_meV_per_atom": 0, "band_gap_eV": 0.87, "band_gap_with_spin_orbit_eV": 0.87, "magnetic_order": "none"}, "run_times": {"this_property": ["HSE06 single point with band energies (12 atoms, 81 k-points, bands at 5 k-points): 35 s on 32 vCPUs (Intel Xeon).", "HSE06 single point (12 atoms, 20 k-points): 5 s on 16 vCPUs (AMD EPYC).", "HSE06+SOC single point (12 atoms, 20 k-points): 6.3 min on 32 vCPUs (Intel Xeon).", "Together these used 3.7 vCPU-hours."]}}